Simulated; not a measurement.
{"formula": "BaAu2Te2S6", "space_group": "P-1", "property": "electric field gradients and quadrupole couplings", "method": {"name": "r²SCAN+rVV10", "program": "dft", "known_error": "These runs use's own PAW data, which differ from the ground state's."}, "notes": ["The gradients are for atoms at rest. Vzz is the tensor's principal value of largest size. A coupling is the size of eQVzz/h, for the isotope's tabulated quadrupole moment Q (Stone, IAEA, INDC(NDS)-0833, 2021). A site's number counts its element's sites in the structure's order.", "Spin–orbit coupling is left out, which can move the gradients at and beside Au and Te. In our tests it moved some heavy elements' by next to nothing, and Bi's in Bi₂Se₃ by over half.", "The remaining notes are on the crystal's structure and ground state.", "The gap in r²SCAN+rVV10 is typically 20 to 30% too narrow, by our tests.", "With spin–orbit coupling a gap in r²SCAN+rVV10 is usually too narrow, so it needn't be nearer the real one than the gap without."], "caution": "Some of these results are doubtful; see the notes after them.", "values": {"sites": {"Ba": {"Vzz_1e21_V_per_m2": 7.89, "asymmetry": 0.97, "isotope": "137Ba", "quadrupole_coupling_size_MHz": 45.0, "highest_NQR_line_MHz": 25.8}, "Au": {"Vzz_1e21_V_per_m2": -51.0, "asymmetry": 0.16, "Vzz_axis": "towards a neighbouring S", "isotope": "197Au", "quadrupole_coupling_size_MHz": 675, "highest_NQR_line_MHz": 339}, "Te": {"Vzz_1e21_V_per_m2": -30.5, "asymmetry": 0.07}, "S1": {"Vzz_1e21_V_per_m2": 13.8, "asymmetry": 0.86, "isotope": "33S", "quadrupole_coupling_size_MHz": 23.1, "highest_NQR_line_MHz": 12.9}, "S2": {"Vzz_1e21_V_per_m2": 16.6, "asymmetry": 0.93, "isotope": "33S", "quadrupole_coupling_size_MHz": 27.9, "highest_NQR_line_MHz": 15.8}, "S3": {"Vzz_1e21_V_per_m2": 20.4, "asymmetry": 0.28, "isotope": "33S", "quadrupole_coupling_size_MHz": 34.2, "highest_NQR_line_MHz": 17.3}}}, "structure": {"cell": {"a": 7.32, "b": 7.456, "c": 8.05, "alpha": 118.72, "beta": 86.32, "gamma": 117.21}, "sites": [["Ba", "1a", 0, 0, 0], ["Au", "2i", 0.2185, 0.8726, 0.5174], ["Te", "2i", 0.3414, 0.668, 0.0339], ["S", "2i", 0.0911, 0.7912, 0.2236], ["S", "2i", 0.3607, 0.9295, 0.793], ["S", "2i", 0.3901, 0.5145, 0.2116]], "relaxed_in": "r²SCAN+rVV10", "starting_structure": "a calculated one from the Alexandria database"}, "ground_state": {"method": "r²SCAN+rVV10", "program": "dft", "energy_above_hull_meV_per_atom": 141, "magnetic_order": "none"}, "notes_on_the_results": {"notes": ["By Löwdin's projections in the DFT code, Au's d orbitals hold 9.66 electrons, and dxy + dx²−y² − (dxz + dyz)/2 − dz² is +0.26, with z along the axis of Vzz. These counts move charge from anions to cations, so they compare only between sites with like neighbours, and to about 0.03 electron. A positive imbalance makes Vzz more positive, but uneven p orbitals, which aren't counted, often outweigh it.", "The gradient at Au is less sure than the known error says. Those of linear gold(I) were 11 to 38% too small, and those of square-planar gold(III) up to 1.9 mm/s off, most of all where the measured one is near zero.", "Where the asymmetry is near 1, Vzz's sign and axis say little."]}, "run_times": {"this_property": ["r²SCAN+rVV10 single point with electric field gradients (11 atoms, 5×5×5 k-mesh): 60 s on 4 vCPUs (Intel Xeon).", "r²SCAN+rVV10 single point (11 atoms, 5×5×5 k-mesh): 19 s on 16 vCPUs (AMD EPYC).", "Together these used 9.1 vCPU-minutes."]}}